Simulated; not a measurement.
{"formula": "Cs2NaErCl6", "space_group": "Fm-3m", "property": "point defect", "of": {"defect": "Cl vacancy"}, "method": {"name": "HSE06 supercell at one k-point, with the atoms held where r²SCAN+rVV10 left them after a search in PBEsol, and corrected for its size", "program": "VASP 6.6.1, with our DFT code for the band gap and the permittivities, and pydefect 0.10.1 for the correction", "known_error": "Seven anion vacancies' levels were 0.5 eV from measured ones on average."}, "notes": ["Charges from +1 to −1 were calculated, in a supercell of 50 atoms whose images lie 10.6 Å apart. There, at one mean-value k-point, away from Γ, VASP relaxed eight defect structures with PBEsol, and then, with r²SCAN+rVV10, the best at each charge that the defect held. A relaxation stops, often at its first step in the second functional, once it is predicted to gain under 4 meV more in the first or 8 meV in the second, and that gain is counted. One that runs out of steps may have up to 50 meV left. The size correction (after Kumagai and Oba) uses a static permittivity of 7.1.", "Only the nearest neighbours are listed, so longer bonds may be left out.", "The remaining notes are on the crystal's structure and ground state.", "Er is calculated as trivalent, with its 4f electrons held in the core, so their moment and levels are left out. Its PAW file is pslibrary's, regenerated with an added f projector that was set by agreement with VASP.", "The gap in r²SCAN+rVV10 is usually too narrow, but the 4f levels that are left out, above all Pr's and Tb's, can really lie inside a wide gap, and make the real one narrower still."], "caution": "Some of these results are doubtful; see the notes after them.", "structure": {"cell": {"a": 10.59}, "sites": [["Cs", "8c", 0.25, 0.25, 0.25], ["Na", "4a", 0, 0, 0], ["Er", "4b", 0.5, 0.5, 0.5], ["Cl", "24e", 0.2555, 0, 0]], "relaxed_in": "r²SCAN+rVV10", "starting_structure": "a calculated one from the Materials Project"}, "values": {"host_band_gap_eV": 6.71, "stable_charges": [1, 0, -1], "transition_levels": [{"charges": "+1/0", "above_valence_band_eV": 5.09, "below_conduction_band_eV": 1.62}, {"charges": "0/-1", "above_valence_band_eV": 5.97, "below_conduction_band_eV": 0.74}]}, "ground_state": {"method": "r²SCAN+rVV10", "program": "our DFT code", "energy_above_hull_meV_per_atom": 0, "magnetic_order_without_4f_moments": "none"}, "notes_on_the_results": {"notes": ["VASP then ran HSE06 on three of the defect's structures and on the perfect cell, with the atoms held. Those are the states that were stable in r²SCAN or might become so, and the hybrid hasn't tested any other charge. The valence-band top is the perfect cell's highest level, moved by r²SCAN's step from its k-point to the true top, and the gap of 6.7 eV is HSE06's by our DFT code. The 4f electrons of Er are held in the core, so any band edge, level or trapping that they would bring is left out.", "As the Fermi level rises through the gap, the defect's charge goes from +1 to 0, then −1. (+1/0) lies 5.09 eV above the valence-band top and 1.62 eV below the conduction-band bottom. (0/−1) lies 5.97 eV above the valence-band top and 0.74 eV below the conduction-band bottom.", "Counting from the valence-band top, the study from r²SCAN+rVV10's energies, in the same gap, has (+1/0) at 4.93 eV; (0/−1) at 6.02 eV.", "At a charge of +1, its nearest Er (at first 2.59 Å away) moves about 0.2 Å outwards, and its nearest Na (at first 2.71 Å away) moves about 0.1 Å outwards. At a charge of 0, with one unpaired electron and 74% of the atoms' spin on one Er, its nearest Er (at first 2.59 Å away) moves about 0.15 Å inwards, and its nearest Na (at first 2.71 Å away) moves about 0.3 Å inwards. At a charge of −1, one Na atom nearby moves 1.2 Å towards the site, and then has 4 Cl at 2.95 Å.", "HSE06 often makes so wide a gap too narrow, by a few tenths of an eV or, in the widest, by over 2 eV, so levels may lie further from one edge or both than is given, and one just inside the true gap may be missed."]}, "run_times": {"this_property": ["Our DFT code, r²SCAN single point, 2 runs (10 atoms): 7 s (3×3×3 k-mesh) and 7 s (5×5×5 k-mesh) on 4 vCPUs (AMD EPYC).", "Our DFT code, r²SCAN single point with band energies, 3 runs (10 atoms): from 7 s (3×3×3 k-mesh, bands at 2 k-points) to 10 s (3×3×3 k-mesh, bands at 20 k-points) on 4 vCPUs (AMD EPYC), summing to 26 s.", "Our DFT code, HSE06 single point (10 atoms, 16 k-points): 16 s on 16 vCPUs (AMD EPYC).", "Our DFT code, r²SCAN DFPT Γ-point phonons, permittivity and Born charges with their ground state (10 atoms, 3×3×3 k-mesh, 4×4×4 k-mesh for the field's response in a reduced basis, 10×10×10 k-mesh for the sum of the electric susceptibility): 4.0 min on 4 vCPUs (AMD EPYC).", "pydefect, finite-size charge corrections, 9 runs: 2 to 3 s each on 4 vCPUs (AMD EPYC), summing to 19 s.", "Its runs, timed or not, include those on the perfect crystal, and the semilocal search for the defect's structures."]}}